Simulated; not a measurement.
{"formula": "CoTa2O6", "space_group": "P321", "property": "band gap", "method": {"name": "HSE06, without phonons or spin–orbit coupling, but for the values that name the coupling", "program": "dft", "known_error": "In our tests on 44 magnetic insulators of 3d metals, HSE06 missed the measured gap, mostly an edge of absorption, by 0.7 eV on average, and was usually too wide."}, "notes": ["The least direct gap is taken within one spin.", "HSE06's band edges were sought on its k-mesh, at points where the ground state's bands lie at or near their edges, and where its own levels pointed to a narrower gap. So a place that symmetry doesn't fix is usually taken from those bands, and is only rough.", "Excitations within a partly filled d shell can absorb light far below this gap.", "That is with the moments along c, and is only an estimate, since a magnet's band edges may be other states in the two methods.", "Coordinates of k are in the reciprocal axes of the conventional cell.", "The remaining notes are on the crystal's structure and ground state.", "r²SCAN+U can choose the wrong magnetic order, or give one to a crystal that really has none."], "caution": "The crystal's structure or ground state is in some doubt; see the notes after the results.", "values": {"band_gap_eV": 3.89, "gap_type": "between opposite spins", "valence_top_at": "near k = (0.31, 0.32, 0.26)", "conduction_bottom_at": "K", "least_direct_gap_eV": 3.98, "least_direct_gap_at": "M", "band_gap_with_spin_orbit_eV": 3.84, "sizes_of_the_largest_moments_within_atomic_spheres_μB": {"Co": 2.62}}, "measured": ["Measured on CoTa2O6 (trirutile, P42/mnm): band gap 3.22 eV (powder, UV-Vis diffuse reflectance).", "Measured on CoTa2O6 (P42/mnm): optical gap 3.22 eV (taking the gap as direct, at an unstated temperature, by diffuse reflectance, on a powder)."], "structure": {"cell": {"a": 8.715, "c": 4.56}, "sites": [["Co", "1a", 0, 0, 0], ["Co", "2d", "1/3", "2/3", 0.4943], ["Ta", "3e", 0.6394, 0, 0], ["Ta", "3f", 0.3054, 0, 0.5], ["O", "6g", 0.0992, 0.542, 0.7387], ["O", "6g", 0.1127, 0.8791, 0.7635], ["O", "6g", 0.2102, 0.7804, 0.2568]], "relaxed_in": "r²SCAN+U (U = 2.3 eV on Co)", "starting_structure": "a calculated one from the Alexandria database"}, "ground_state": {"method": "r²SCAN+U", "program": "dft", "energy_above_hull_meV_per_atom": 12, "band_gap_eV": 3.12, "band_gap_with_spin_orbit_eV": 3.08, "magnetic_order": "ferrimagnetic", "kind_of_order_is_decided_in_this_method": false}, "notes_on_the_results": {"notes": ["The valence top is in the minority spin, and the conduction bottom in the other.", "The gap with spin–orbit coupling is HSE06's, less the 0.05 eV that the coupling takes from the gap in r²SCAN+U on this structure.", "The remaining notes are on the crystal's structure and ground state.", "The crystal lies 12 meV per atom above another structure of this formula, one from the Materials Project in space group P4_2/mnm.", "The magnetic order is undecided, since the lowest states are too close to rank with confidence."]}, "run_times": {"this_property": ["HSE06 single point with band energies (27 atoms, 36 k-points, bands at 5 k-points, spin-polarised): 2.6 min on 16 vCPUs (AMD EPYC)."]}}